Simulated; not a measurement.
{"formula": "CaZn6Ge2", "space_group": "P4/mmm", "property": "Bader charges", "method": {"name": "r²SCAN, with Bader's analysis of the density", "program": "our DFT code", "known_error": "In our tests on over 100 crystals, our DFT code's and VASP's mean charges of an element differed by 0.01 e in the median, and by about 0.3 e at most, in perchlorates, where our DFT code's match a calculation with all the electrons."}, "notes": ["Sites are numbered by element in the order of the structure's list, and are given only where an element's atoms differ by 0.05 e or more.", "A Bader charge is not an oxidation state: in a salt it's usually smaller, and in an alloy it also counts how the atoms share the space.", "Our own script averages the atoms' charges, and gives any maximum of the density on a bond between two like atoms of a non-metal or metalloid to those atoms.", "Electrons between the atoms, as in an electride, count as an atom's unless the density has a maximum there."], "values": {"mean_charges_e": {"Ca": 1.4, "Zn": 0.05, "Ge": -0.85}, "charges_of_unlike_sites_e": {"Zn1": -0.12, "Zn2": 0.02, "Zn3": 0.1}, "mean_basin_volumes_Å3": {"Ca": 14.1, "Zn": 15.1, "Ge": 24.0}}, "structure": {"cell": {"a": 4.058, "c": 9.261}, "sites": [["Ca", "1a", 0, 0, 0], ["Zn", "1b", 0, 0, 0.5], ["Zn", "1d", 0.5, 0.5, 0.5], ["Zn", "4i", 0, 0.5, 0.3081], ["Ge", "2h", 0.5, 0.5, 0.1405]], "relaxed_in": "r²SCAN", "starting_structure": "a calculated one from the Alexandria database"}, "ground_state": {"method": "r²SCAN", "program": "our DFT code", "energy_above_hull_meV_per_atom": 73, "magnetic_order": "none"}, "run_times": {"this_property": ["Our DFT code, r²SCAN single point with Bader charges (9 atoms, 576 k-points): 25 s on 4 vCPUs (AMD EPYC)."]}}